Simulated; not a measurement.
{"formula": "DyCrO3", "space_group": "Pnma", "property": "phonon spectrum", "method": {"name": "harmonic phonons by finite displacements in r²SCAN+U", "program": "Our DFT code for the forces and phonopy 4.13 for the interpolation, with our own scripts for the force constants and sums", "known_error": "In our tests of r²SCAN on magnetic insulators, mostly with a U, the highest optical frequency at Γ, without any longitudinal shift, was typically 1% from the measured one and at worst 35% (17 crystals), and the entropy, which lacks the spins' part, up to 22% too low (4)."}, "notes": ["The force constants are from frozen waves at 8 distinct wavevectors, on a superlattice that is at least 10 Å across.", "The LO–TO splitting is from Born charges and ε∞ found by perturbation theory in our DFT code with PBEsol+U, on the crystal as relaxed in PBEsol+U, with a U of 2.8 eV on Cr, so the longitudinal modes and the highest frequency are less sure than the rest.", "The sums over the modes are given whether or not the crystal survives to each temperature, and leave out anharmonicity, thermal expansion and the spins' part.", "The sums also lack the part of the 4f electrons that are held in the core.", "An instability between the calculated wavevectors could be missed, as could a weak one to a uniform strain.", "The Debye temperature is that of a Debye spectrum with the same mean frequency, and can lie far from the usual one, which rests on the sound waves.", "The dispersion's lines are in the reciprocal axes of the conventional cell, and run from Γ up to the wave that doubles the primitive cell. A point with * is interpolated, which is least sure for the lowest branches, and can make a real mode imaginary. At ζ = 0 the longitudinal modes have their shift for that direction.", "Wavevectors q are in the reciprocal axes of the conventional cell.", "Our tests of these vibrations against measurement had no crystal with a partly filled 4f shell in the core.", "The remaining notes are on the crystal's structure and ground state.", "Dy is calculated as trivalent, with its 4f electrons held in the core, so their moment and levels are left out. Its PAW file is pslibrary's, regenerated with an added f projector that was set by agreement with VASP.", "In our tests on oxides, the gap in r²SCAN with a U missed measured ones by 0.5 eV on average, and was about as often too wide as too narrow.", "r²SCAN+U can choose the wrong magnetic order, or give one to a crystal that really has none."], "caution": "The crystal's structure or ground state is in some doubt; see the notes after the results.", "structure": {"cell": {"a": 5.53, "b": 7.538, "c": 5.234}, "sites": [["Dy", "4c", 0.068, 0.25, 0.4815], ["Cr", "4a", 0, 0, 0], ["O", "4c", 0.4645, 0.25, 0.6069], ["O", "8d", 0.1983, 0.5546, 0.6935]], "relaxed_in": "r²SCAN+U (U = 1 eV on Cr)", "starting_structure": "a measured one from the Crystallography Open Database"}, "values": {"has_imaginary_modes": false, "highest_frequency_cm-1": 710, "optical_frequencies_at_gamma_cm-1": [89, 110, 114, 122, 131, 136, 140, 147, 165, 176, 184, 188, 207, 212, 257, 257, 274, 289, 303, 321, 323, 326, 330, 336, 343, 355, 368, 372, 376, 380, 382, 403, 407, 423, 425, 433, 452, 471, 481, 491, 492, 498, 527, 528, 540, 546, 546, 559, 561, 564, 569, 569, 570, 571, 678, 688, 708], "frequencies_at_zone_boundary_cm-1": {"q = (0, 1/2, 0)": [70, 70, 80, 80, 108, 108, 116, 116, 138, 138, 151, 151, 183, 183, 206, 206, 247, 247, 270, 270, 294, 294, 311, 311, 324, 324, 340, 340, 369, 369, 371, 371, 392, 392, 402, 402, 416, 416, 452, 452, 490, 490, 493, 493, 533, 533, 535, 535, 537, 537, 556, 556, 566, 566, 570, 570, 697, 697, 702, 702], "q = (1/2, 0, 1/2)": [82, 82, 98, 98, 103, 103, 108, 108, 127, 127, 165, 165, 198, 198, 222, 222, 257, 257, 261, 261, 263, 263, 289, 289, 303, 303, 332, 332, 355, 355, 393, 393, 396, 396, 418, 418, 439, 439, 441, 441, 471, 471, 475, 475, 529, 529, 543, 543, 546, 546, 566, 566, 570, 570, 585, 585, 672, 672, 695, 695], "q = (1/2, 1/2, 0)": [88, 88, 88, 88, 107, 107, 107, 107, 140, 140, 140, 140, 230, 230, 230, 230, 260, 260, 260, 260, 285, 285, 285, 285, 310, 310, 310, 310, 371, 371, 371, 371, 397, 397, 397, 397, 447, 447, 447, 447, 477, 477, 477, 477, 547, 547, 547, 547, 560, 560, 560, 560, 567, 567, 567, 567, 706, 706, 706, 706], "q = (1/2, 1/2, 1/2)": [90, 90, 90, 90, 104, 104, 104, 104, 142, 142, 142, 142, 235, 235, 235, 235, 252, 252, 252, 252, 268, 268, 268, 268, 317, 317, 317, 317, 371, 371, 371, 371, 413, 413, 413, 413, 437, 437, 437, 437, 472, 472, 472, 472, 535, 535, 535, 535, 563, 563, 563, 563, 574, 574, 574, 574, 691, 691, 691, 691], "q = (0, 0, 1/2)": [90, 90, 97, 97, 101, 101, 116, 116, 125, 125, 147, 147, 194, 194, 240, 240, 257, 257, 259, 259, 273, 273, 297, 297, 316, 316, 334, 334, 350, 350, 367, 367, 399, 399, 413, 413, 427, 427, 450, 450, 465, 465, 487, 487, 535, 535, 546, 546, 562, 562, 563, 563, 566, 566, 580, 580, 691, 691, 703, 703], "q = (1/2, 0, 0)": [93, 93, 94, 94, 114, 114, 119, 119, 130, 130, 135, 135, 186, 186, 243, 243, 246, 246, 264, 264, 292, 292, 293, 293, 314, 314, 323, 323, 350, 350, 374, 374, 394, 394, 419, 419, 421, 421, 466, 466, 468, 468, 483, 483, 541, 541, 552, 552, 558, 558, 562, 562, 566, 566, 568, 568, 698, 698, 700, 700], "q = (0, 1/2, 1/2)": [94, 94, 102, 102, 108, 108, 113, 113, 121, 121, 133, 133, 226, 226, 230, 230, 259, 259, 269, 269, 276, 276, 285, 285, 308, 308, 330, 330, 361, 361, 362, 362, 398, 398, 399, 399, 434, 434, 450, 450, 476, 476, 479, 479, 535, 535, 543, 543, 562, 562, 562, 562, 569, 569, 586, 586, 700, 700, 706, 706]}, "dispersion_cm-1": {"(ζ, 0, 0)": {"ζ = 0": [0, 0, 0, 89, 110, 114, 124, 131, 136, 140, 147, 165, 176, 184, 188, 207, 231, 257, 257, 274, 292, 303, 321, 323, 326, 330, 336, 343, 355, 368, 372, 376, 380, 382, 403, 423, 425, 433, 451, 451, 471, 481, 492, 498, 517, 527, 528, 540, 546, 559, 561, 564, 565, 569, 569, 571, 678, 688, 694, 708], "ζ = 1/4*": [55, 57, 86, 94, 110, 113, 123, 125, 133, 134, 137, 153, 177, 198, 204, 230, 231, 243, 264, 265, 295, 304, 304, 313, 319, 320, 335, 342, 343, 369, 369, 373, 387, 387, 410, 418, 423, 429, 456, 463, 472, 476, 488, 489, 525, 533, 542, 543, 557, 560, 560, 563, 564, 566, 570, 573, 684, 693, 696, 709], "ζ = 1/2": [93, 93, 94, 94, 114, 114, 119, 119, 130, 130, 135, 135, 186, 186, 243, 243, 246, 246, 264, 264, 292, 292, 293, 293, 314, 314, 323, 323, 350, 350, 374, 374, 394, 394, 419, 419, 421, 421, 466, 466, 468, 468, 483, 483, 541, 541, 552, 552, 558, 558, 562, 562, 566, 566, 568, 568, 698, 698, 700, 700]}, "(0, ζ, 0)": {"ζ = 0": [0, 0, 0, 89, 110, 114, 122, 131, 136, 140, 147, 165, 184, 188, 205, 212, 219, 257, 257, 274, 289, 303, 321, 323, 326, 330, 336, 343, 366, 372, 376, 376, 380, 382, 403, 407, 423, 425, 433, 471, 481, 491, 492, 497, 498, 527, 529, 540, 546, 546, 559, 561, 569, 569, 569, 571, 678, 688, 691, 708], "ζ = 1/4*": [37, 43, 70, 89, 105, 108, 117, 125, 136, 142, 147, 160, 183, 186, 204, 210, 228, 258, 272, 275, 280, 295, 308, 322, 329, 330, 334, 350, 367, 368, 371, 376, 382, 389, 401, 410, 417, 421, 439, 464, 487, 490, 490, 497, 512, 528, 530, 540, 542, 546, 558, 564, 564, 565, 568, 572, 687, 692, 695, 708], "ζ = 1/2": [70, 70, 80, 80, 108, 108, 116, 116, 138, 138, 151, 151, 183, 183, 206, 206, 247, 247, 270, 270, 294, 294, 311, 311, 324, 324, 340, 340, 369, 369, 371, 371, 392, 392, 402, 402, 416, 416, 452, 452, 490, 490, 493, 493, 533, 533, 535, 535, 537, 537, 556, 556, 566, 566, 570, 570, 697, 697, 702, 702]}, "(0, 0, ζ)": {"ζ = 0": [0, 0, 0, 89, 110, 114, 122, 131, 136, 140, 147, 165, 176, 188, 207, 212, 223, 257, 257, 274, 289, 303, 321, 323, 326, 331, 343, 350, 355, 368, 372, 380, 381, 382, 403, 407, 423, 432, 433, 451, 481, 491, 492, 498, 525, 528, 537, 540, 546, 546, 559, 561, 564, 569, 569, 571, 678, 684, 688, 708], "ζ = 1/4*": [51, 58, 94, 96, 97, 116, 122, 125, 129, 129, 134, 160, 178, 213, 221, 225, 225, 235, 256, 269, 284, 312, 313, 315, 320, 322, 322, 351, 357, 363, 366, 376, 385, 392, 406, 410, 424, 428, 444, 445, 477, 479, 486, 491, 527, 534, 543, 546, 550, 559, 559, 562, 563, 572, 574, 576, 687, 687, 689, 710], "ζ = 1/2": [90, 90, 97, 97, 101, 101, 116, 116, 125, 125, 147, 147, 194, 194, 240, 240, 257, 257, 259, 259, 273, 273, 297, 297, 316, 316, 334, 334, 350, 350, 367, 367, 399, 399, 413, 413, 427, 427, 450, 450, 465, 465, 487, 487, 535, 535, 546, 546, 562, 562, 563, 563, 566, 566, 580, 580, 691, 691, 703, 703]}}, "density_of_states": {"bin_width_cm-1": 40, "percent_of_modes": [0, 2, 11, 7, 1, 6, 8, 8, 5, 9, 7, 7, 3, 10, 10, 0, 0, 6]}, "mean_frequency_cm-1": 365, "mean_frequency_by_element_cm-1": {"Dy": 136, "Cr": 331, "O": 452}, "debye_temperature_of_the_mean_frequency_K": 700, "widest_gap_cm-1": 86, "branch_groups": [{"branches": 12, "range_cm-1": [0, 165], "kinetic_energy_percent": {"Dy": 87}}, {"branches": 44, "range_cm-1": [176, 586], "kinetic_energy_percent": {"O": 71, "Cr": 25}}, {"branches": 4, "range_cm-1": [672, 710], "kinetic_energy_percent": {"O": 93}}], "zero_point_energy_meV_per_atom": 67.8, "vibrational_free_energy_meV_per_atom": {"50 K": 68, "100 K": 66, "200 K": 58, "298 K": 43, "600 K": -40, "1000 K": -204}, "vibrational_entropy_J_per_K_mol_atoms": {"50 K": 1.1, "100 K": 4.2, "200 K": 11.6, "298 K": 18.3, "600 K": 33.2, "1000 K": 45.4}, "isochoric_heat_capacity_J_per_K_mol_atoms": {"50 K": 2.5, "100 K": 7.0, "200 K": 14.7, "298 K": 18.9, "600 K": 23.1, "1000 K": 24.3}, "isochoric_specific_heat_at_298_K_J_per_g_K": 0.36, "mean_on_site_force_constant_N_per_m": {"Dy": 233, "Cr": 380, "O": 212}, "rms_displacement_along_one_axis_at_298_K_Å": {"Dy": 0.062, "Cr": 0.052, "O": 0.07}, "rms_displacement_along_one_axis_at_0_K_Å": {"Dy": 0.03, "Cr": 0.034, "O": 0.052}, "rms_displacement_by_axis_at_298_K_Å": {"Dy": {"a": 0.058, "b": 0.064, "c": 0.064}, "Cr": {"a": 0.052, "b": 0.052, "c": 0.053}, "O": {"a": 0.069, "b": 0.072, "c": 0.07}}}, "ground_state": {"method": "r²SCAN+U", "program": "our DFT code", "energy_above_hull_meV_per_atom": 0, "magnetic_order_without_4f_moments": "antiferromagnetic"}, "notes_on_the_results": {"notes": ["The optical frequencies at Γ are without the shift of the longitudinal modes, which takes none above the highest.", "The zone's boundary is listed only where a wave doubles the cell. The softest mode there has 72% of its kinetic energy on Dy, 14% on O and 13% on Cr, and moves the atoms mostly along c. Dy moves furthest.", "The forces are those of its calculated antiferromagnetic order at 0 K.", "The remaining notes are on the crystal's structure and ground state.", "Learned potentials relaxed some other structures of this formula and put them higher, and DFT didn't calculate them, so one may still be lower."]}, "run_times": {"this_property": ["Our DFT code, r²SCAN+U single point, 81 runs (spin-polarised): from 17 s (20 atoms, 96 k-points) to 99 s (40 atoms, 48 k-points) on 16 vCPUs, summing to 73 min.", "Our DFT code, PBEsol+U single point (20 atoms, 54 k-points, spin-polarised): 28 s on 4 vCPUs (AMD EPYC).", "Our DFT code, PBEsol+U single point (20 atoms, 200 k-points, spin-polarised): 17 s on 16 vCPUs (AMD EPYC).", "Our DFT code, PBEsol+U relaxation (20 atoms, 54 k-points, spin-polarised, 6 steps): 45 s on 16 vCPUs (AMD EPYC).", "Our DFT code, PBEsol+U single point with band energies, 2 runs (20 atoms, 200 k-points, spin-polarised): 26 s (bands at 56 k-points) and 29 s (bands at 101 k-points) on 16 vCPUs (AMD EPYC).", "Our DFT code, PBEsol+U DFPT permittivity and Born charges with their ground state (20 atoms, 72 k-points, 288-point k-mesh for the field's response in a reduced basis, spin-polarised): 4.2 min on 16 vCPUs (AMD EPYC).", "phonopy, phonon spectrum and thermal properties from given force constants (20 atoms): 4 s on 4 vCPUs (AMD EPYC).", "phonopy, phonon density of states from given force constants (20 atoms): 2 s on 4 vCPUs (AMD EPYC).", "phonopy, phonon dispersion from given force constants (20 atoms): 2 s on 4 vCPUs (AMD EPYC).", "Together these used 21 vCPU-hours."]}}